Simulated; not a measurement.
{"formula": "CoRuAsO6", "space_group": "P-31c", "property": "altermagnetism and spin splitting", "method": {"name": "r²SCAN+U (U = 2.3 eV on Co)", "program": "dft", "known_error": "Its classing of a given order agreed with a second analysis for all 137 antiferromagnets in our tests, so it is as sure as the calculated order and structure."}, "notes": ["These values belong to the calculated collinear order, which may well not be the real one, and another order would have others.", "The remaining notes are on the crystal's structure and ground state.", "r²SCAN+U can choose the wrong magnetic order, or give one to a crystal that really has none."], "caution": "The crystal's structure or ground state is in some doubt; see the notes after the results.", "values": {"is_altermagnet": false, "largest_spin_moment_within_a_sphere_μB": 2.64, "best_other_order_less_best_altermagnet_meV_per_magnetic_atom": -36}, "structure": {"cell": {"a": 4.949, "c": 8.8}, "sites": [["Co", "2b", 0, 0, 0], ["Ru", "2c", "1/3", "2/3", 0.25], ["As", "2d", "2/3", "1/3", 0.25], ["O", "12i", 0.0163, 0.3642, 0.6349]], "relaxed_in": "r²SCAN+U (U = 2.3 eV on Co)", "starting_structure": "a calculated one from the Alexandria database"}, "ground_state": {"method": "r²SCAN+U", "program": "dft", "energy_above_hull_meV_per_atom": 32, "magnetic_order": "antiferromagnetic", "kind_of_order_is_decided_in_this_method": false}, "notes_on_the_results": {"notes": ["In the calculated order, spins are opposed in 2/3 of the Co–Ru pairs at 3.61 Å and in none of the Co–Co pairs at 4.40 Å. The real crystal's pattern can be another.", "It isn't an altermagnet, since a translation takes one spin's atoms to the other's, which makes the two spins' bands the same at every k-point. Of the orders that were searched, the best altermagnet lies 36 meV per Co or Ru atom higher. That compares the best order of each sort on the structure and k-points of the search's rougher runs, and so leaves out what each gains by relaxing.", "The remaining notes are on the crystal's structure and ground state.", "The magnetic order is undecided, since the states that were compared may fill their orbitals differently.", "In its magnetic order, a distortion strains the crystal by up to 0.2%, which is averaged out in the structure that is given.", "The crystal has moments on Ru, which has no U, and in our tests on such compounds the gap in r²SCAN+U was typically a third of HSE06's.", "The ground state leaves out spin–orbit coupling, which is strong on Ru, and can change or remove the moments, and with them the order and any gap."]}}